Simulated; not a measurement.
{"formula": "PbS", "space_group": "Fm-3m", "property": "sound speeds, the Debye temperature, and rough estimates of the thermal conductivity", "method": {"name": "Christoffel's equation for sound, starting from the crystal as relaxed in rev-vdW-DF2", "program": "VASP 6.6.1", "run_in": "rev-vdW-DF2", "by_quantity": ["Debye temperature, longitudinal speed of sound, transverse speed of sound: rev-vdW-DF2, from the elastic constants"], "in_general": "The elastic constants, from strained cells in the ground state's own method, give the speeds and the Debye temperature. Cahill's model gives the conductivity of a glass, and Slack's formula a rough one for the crystal, with no scattering calculated and the anharmonicity guessed from Poisson's ratio. In our test on 51 measured crystals, with r²SCAN's elastic constants, Slack's was typically off by a factor of 2.6, either way. The ground state's own program gives the stresses. Our own scripts fit the elastic constants to them, and apply the published formulas."}, "structure": {"cell": {"a": 5.965}, "sites": [["Pb", "4a", 0, 0, 0], ["S", "4b", 0.5, 0.5, 0.5]], "relaxed_in": "rev-vdW-DF2", "starting_structure": "a measured one from the Crystallography Open Database"}, "values": {"longitudinal_sound_speed_of_a_polycrystal_in_km/s": 3.63, "shear_sound_speed_of_a_polycrystal_in_km/s": 2.06, "Debye_mean_of_the_sound_speeds_in_km/s": 2.2, "highest_sound_speed_in_any_direction_in_km/s": 4.33, "lowest_sound_speed_in_any_direction_in_km/s": 1.6, "acoustic_impedance_of_a_polycrystal_in_MRayl": 27.2, "Debye_temperature_from_the_elastic_constants_in_K": 220, "least_lattice_thermal_conductivity_at_300_K_by_Cahill's_model_in_W/(m_K)": 0.47, "lattice_thermal_conductivity_at_300_K_by_Slack's_formula_in_W/(m_K)": 10.2}, "notes_on_the_results": {"notes": ["Sound, from the elastic constants by VASP's rev-vdW-DF2: in a polycrystal 3.63 km/s lengthwise and 2.06 in shear, from a bulk modulus of 56.7 GPa, a shear modulus of 31.6 GPa and a density of 7.49 g/cm³. Its acoustic impedance is 27.2 MRayl.", "The three waves' speeds in km/s are 4.33, 1.60 and 1.60 along a. Over all directions they range from 1.60 to 4.33.", "Debye temperature: 220 K, from a mean speed of 2.20 km/s, which is over the single crystal's directions and weights the slowest waves most.", "Cahill's model gives 0.47 W/(m K) at 300 K for the conductivity that its lattice would have as a glass, which is roughly the least that it could have.", "Slack's formula gives 10 W/(m K) at 300 K, for 2 atoms in the primitive cell and a Grüneisen parameter of 1.57, which is only guessed from Poisson's ratio, 0.26. No scattering of phonons was calculated."]}, "run_times": {"this_calculation": ["The learned potential PET-OMat, finite-difference Hessian to precondition DFT's relaxation, 2 runs (2 atoms): 1 s each on 4 vCPUs (AMD EPYC).", "VASP, rev-vdW-DF2 relaxation in a fixed cell for the elastic constants, 2 runs (2 atoms, 1,024 k-points, 1 step): 32 to 51 s each on 16 vCPUs (AMD EPYC).", "Together these used 22 vCPU-minutes."]}}